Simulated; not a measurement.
{"formula": "Li6ReO6", "space_group": "P-1", "property": "effective masses", "method": {"name": "r²SCAN without spin–orbit coupling or phonons, as the bare bands' conductivity masses, averaged over each edge's carriers at 300 K", "program": "The DFT code and BoltzTraP2 26.3.1"}, "notes": ["A carrier's mass is the harmonic mean over directions.", "The distance to the next band is the least at one k-point, among the states within 0.1 eV of the edge.", "A density-of-states mass is that of one band with both spins which would hold as many carriers.", "Spin–orbit coupling on its heavy atoms can change the masses markedly.", "The moments are held in their order, which a real crystal may have lost at 300 K. Another order, even of nearly the same energy, can halve or double a heavy mass.", "Coordinates of k are in the reciprocal axes of the conventional cell.", "The remaining notes are on the crystal's structure and ground state.", "The magnetic orders were compared without spin–orbit coupling, which is strong on Re, and can change which is lowest.", "r²SCAN can choose the wrong magnetic order, or give one to a crystal that really has none."], "caution": "Some of these results are doubtful; see the notes after them.", "values": {"electron_mass_mₑ": 4.2, "electron_masses_by_direction_mₑ": {"at 19° from the normal to the bc plane": 2.6, "at 3° from [011]": 4.4, "at 16° from [1−11]": 9.1}, "electron_density_of_states_mass_mₑ": 3.0, "effective_density_of_conduction_states_at_300_K_per_cm3": 1.3e+20, "conduction_bottom_at": "zone-boundary point k = (0.5, −0.5, 0)", "distance_to_the_next_conduction_band_of_its_spin_eV": 0.14, "distance_to_the_conduction_bottom_of_the_other_spin_eV": 0.35, "hole_mass_mₑ": 3.8, "hole_masses_by_direction_mₑ": {"at 21° from the normal to the ab plane": 2.8, "at 17° from [1−11]": 3.7, "at 24° from the normal to the bc plane": 6.4}, "hole_density_of_states_mass_mₑ": 3.2, "effective_density_of_valence_states_at_300_K_per_cm3": 1.5e+20, "valence_top_at": "near k = (−0.21, 0.19, 0.26)", "distance_to_the_next_valence_band_of_its_spin_eV": 2.56, "distance_to_the_valence_top_of_the_other_spin_eV": 2.43}, "structure": {"cell": {"a": 5.01, "b": 5.06, "c": 5.105, "alpha": 100.94, "beta": 98.07, "gamma": 103.24}, "sites": [["Li", "2i", 0.0936, 0.2905, 0.5797], ["Li", "2i", 0.2785, 0.5926, 0.0932], ["Li", "2i", 0.3952, 0.9085, 0.6862], ["Re", "1a", 0, 0, 0], ["O", "2i", 0.0657, 0.6674, 0.7809], ["O", "2i", 0.2219, 0.9506, 0.3271], ["O", "2i", 0.3184, 0.2193, 0.921]], "relaxed_in": "r²SCAN", "starting_structure": "a calculated one, made by putting other elements into a structure from the Materials Project or the Crystallography Open Database and relaxing it with the learned potential PET-OMat"}, "ground_state": {"method": "r²SCAN", "program": "dft", "energy_above_hull_meV_per_atom": 21, "magnetic_order": "ferromagnetic", "kind_of_order_is_decided_in_this_method": false}, "notes_on_the_results": {"notes": ["The gap of these bands, 0.29 eV, is well under HSE06's, 1.55, but HSE06 can overstate the gaps of such compounds, so either may be the nearer.", "The real crystal may be a metal, without these band edges.", "The remaining notes are on the crystal's structure and ground state.", "The crystal's relaxation began in space group R-3 with 13 atoms in the primitive cell, and didn't keep that symmetry.", "The magnetic order is undecided, since the lowest states are too close to rank with confidence.", "The gap depends on the order: in r²SCAN and on the same k-points, another state, with opposed spins and no net moment, has a gap that is 0.14 eV wider.", "Without a U, the gap in r²SCAN of a compound with moments on an open d shell can be several times too narrow."], "on_the_method": {"known_error": "We have no test on magnets or on bands as narrow as its electrons' and holes', whose masses depend strongly on the functional, and whose real carriers often hop as small polarons."}}, "run_times": {"this_property": ["r²SCAN single point with band energies, 5 runs (13 atoms, 336 k-points, spin-polarised): from 19 s (bands at 1 k-point) to 39 s (bands at 320 k-points) on 16 vCPUs (Intel Xeon), summing to 2.4 min.", "BoltzTraP2, band interpolation and Boltzmann transport (13 atoms, 4 bands, 504 irreducible k-points): 5 s on 4 vCPUs (Intel Xeon).", "Together these used 39 vCPU-minutes."]}}